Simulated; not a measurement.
{"series": "Loss of an alkene from NHEt in MMe3(NHEt), in the gas", "what_changes": "the central atom, M", "about": "These values are gathered from the members' own records, and the series may have further members that aren't given here. A pair of members is compared in the methods that have both. The methods disagree on it if two put it in opposite orders, each by more than any stated margin, and it's otherwise too close to tell if one is within that margin. Signs are counted likewise. A percentage is null where the mean size is within the margin. Agreement between methods doesn't show that they're right.", "quantities": [{"quantity": "the reaction's enthalpy at 298 K, in kJ/mol", "methods_and_checks": ["Single points, in Gaussian bases, on PBE0-D3(BJ) structures, with shared vibrational and spin–orbit terms. CCSD(T) is in a triple-zeta basis, with MP2's correction to quadruple zeta. A member may never have been made. The check that follows covers only the members that are marked as within it. On 16 measured enthalpies of reductive elimination (of H2, CH4, SiH4 or a halogen, mostly from groups 13 and 14), ωB97M-V is off by a mean of 11 kJ/mol (3.7%), and passes the marks that were set beforehand."], "members": [{"member": "SiMe3(NHEt)", "ωB97M-V": 65.6, "PBE0-D3(BJ)": 80.0, "r²SCAN-D4": 69.6, "ωB97M(2)": 66.9, "CCSD(T)": 61.6}, {"member": "GeMe3(NHEt)", "ωB97M-V": 65.3, "PBE0-D3(BJ)": 79.1, "r²SCAN-D4": 69.7, "ωB97M(2)": 67.3, "CCSD(T)": 62.3}, {"member": "SnMe3(NHEt)", "ωB97M-V": 62.5, "PBE0-D3(BJ)": 76.8, "r²SCAN-D4": 66.7, "ωB97M(2)": 64.3, "CCSD(T)": 59.6}], "agreement": {"margin": 4.0, "all methods": {"on_each_member's_sign": {"agree": 3, "disagree": 0}, "on_each_pair's_order": {"agree": 0, "disagree": 0, "too_close_to_tell": 3}}, "PBE0-D3(BJ) against ωB97M-V": {"on_each_member's_sign": {"agree": 3, "disagree": 0}, "on_each_pair's_order": {"agree": 0, "disagree": 0, "too_close_to_tell": 3}, "mean_difference": 14.2, "mean_absolute_difference_as_percent_of_the_mean_size": 22.0, "mean_absolute_difference_in_changes_between_members_as_percent_of_their_mean_size": null}, "r²SCAN-D4 against ωB97M-V": {"on_each_member's_sign": {"agree": 3, "disagree": 0}, "on_each_pair's_order": {"agree": 0, "disagree": 0, "too_close_to_tell": 3}, "mean_difference": 4.2, "mean_absolute_difference_as_percent_of_the_mean_size": 6.5, "mean_absolute_difference_in_changes_between_members_as_percent_of_their_mean_size": null}, "ωB97M(2) against ωB97M-V": {"on_each_member's_sign": {"agree": 3, "disagree": 0}, "on_each_pair's_order": {"agree": 0, "disagree": 0, "too_close_to_tell": 3}, "mean_difference": 1.7, "mean_absolute_difference_as_percent_of_the_mean_size": 2.6, "mean_absolute_difference_in_changes_between_members_as_percent_of_their_mean_size": null}, "CCSD(T) against ωB97M-V": {"on_each_member's_sign": {"agree": 3, "disagree": 0}, "on_each_pair's_order": {"agree": 0, "disagree": 0, "too_close_to_tell": 3}, "mean_difference": -3.3, "mean_absolute_difference_as_percent_of_the_mean_size": 5.1, "mean_absolute_difference_in_changes_between_members_as_percent_of_their_mean_size": null}}}, {"quantity": "the saddle point's enthalpy over the separate reactants at 298 K, in kJ/mol", "methods_and_checks": ["Single points, in Gaussian bases, on PBE0-D3(BJ) structures, with shared vibrational and spin–orbit terms. CCSD(T) is in a triple-zeta basis, with MP2's correction to quadruple zeta. A member may never have been made. The check that follows covers only the members that are marked as within it. A check on 9 measured activation energies (of β-hydride elimination from alkyls of B, Al and Ga, and of the decay of SiH4, Si2H6 and GeH4) missed its marks, as only 5 gave a saddle in PBE0. With ωB97M-V added for such saddles, 9 of the same cases give one, and ωB97M-V is off by a mean of 10 kJ/mol (6.3%), and most on Si2H6, whose saddle lies under its products. Its changes between like molecules are 83% off, and too few are clear for a verdict."], "members": [{"member": "SiMe3(NHEt)", "ωB97M-V": 284.3, "PBE0-D3(BJ)": 277.9, "r²SCAN-D4": 274.2, "ωB97M(2)": 287.1, "CCSD(T)": 287.0}, {"member": "GeMe3(NHEt)", "ωB97M-V": 266.3, "PBE0-D3(BJ)": 259.0, "r²SCAN-D4": 255.9, "ωB97M(2)": 269.9, "CCSD(T)": 268.8}, {"member": "SnMe3(NHEt)", "ωB97M-V": 256.4, "PBE0-D3(BJ)": 246.7, "r²SCAN-D4": 242.3, "ωB97M(2)": 258.7, "CCSD(T)": 257.0}], "agreement": {"margin": 4.0, "all methods": {"on_each_member's_sign": {"agree": 3, "disagree": 0}, "on_each_pair's_order": {"agree": 3, "disagree": 0}}, "PBE0-D3(BJ) against ωB97M-V": {"on_each_member's_sign": {"agree": 3, "disagree": 0}, "on_each_pair's_order": {"agree": 3, "disagree": 0}, "mean_difference": -7.8, "mean_absolute_difference_as_percent_of_the_mean_size": 2.9, "mean_absolute_difference_in_changes_between_members_as_percent_of_their_mean_size": 11.8}, "r²SCAN-D4 against ωB97M-V": {"on_each_member's_sign": {"agree": 3, "disagree": 0}, "on_each_pair's_order": {"agree": 3, "disagree": 0}, "mean_difference": -11.5, "mean_absolute_difference_as_percent_of_the_mean_size": 4.3, "mean_absolute_difference_in_changes_between_members_as_percent_of_their_mean_size": 14.3}, "ωB97M(2) against ωB97M-V": {"on_each_member's_sign": {"agree": 3, "disagree": 0}, "on_each_pair's_order": {"agree": 3, "disagree": 0}, "mean_difference": 2.9, "mean_absolute_difference_as_percent_of_the_mean_size": 1.1, "mean_absolute_difference_in_changes_between_members_as_percent_of_their_mean_size": 4.7}, "CCSD(T) against ωB97M-V": {"on_each_member's_sign": {"agree": 3, "disagree": 0}, "on_each_pair's_order": {"agree": 3, "disagree": 0}, "mean_difference": 1.93, "mean_absolute_difference_as_percent_of_the_mean_size": 0.7, "mean_absolute_difference_in_changes_between_members_as_percent_of_their_mean_size": 7.5}}}]}